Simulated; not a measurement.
{"formula": "ZrPd6Sb", "space_group": "P4/mmm", "property": "relaxed structure and formation energy", "method": {"name": "r²SCAN", "program": "dft", "known_error": "On alloys and other crystals with few anions or none in our tests, it missed measured formation enthalpies by 0.05 eV per atom and volumes by 1.5% on average. Its competing phases and elements may have used any of our builds. Put on one zero, their energies agreed within 0.13 meV per atom in nine of ten, but about one magnetic run in fifty ended in another state."}, "notes": ["A learned potential took the relaxation's first steps, and DFT finished it. No distortion of lower symmetry was looked for, except any that an order of spins or orbitals brings, so the crystal may be unstable against one.", "The values with spin–orbit coupling rest on a further run, with no atom moved. All the others leave it out.", "The hull is built from a list of measured and predicted phases of these elements, in the same method. Most of those were relaxed by a learned potential and then loosely by DFT, which in a few left the potential's cell as it was.", "In our tests the cohesive energies of 22 transition metals missed by 0.4 eV per atom on average, and a compound carries its elements' errors in proportion.", "The states at the Fermi level are averaged over about 0.1 eV.", "A label such as Pd1 counts that element's sites, in the structure's order.", "The formation energy is relative to ω-Zr (lower in r²SCAN than its usual form), fcc Pd (ferromagnetic in r²SCAN, unlike the real metal; the moments lower that metal by about 10 meV per Pd atom) and rhombohedral Sb.", "Our list of phases has no other structure of this formula, so none was compared."], "structure": {"cell": {"a": 5.681, "c": 3.997}, "sites": [["Zr", "1a", 0, 0, 0], ["Pd", "2f", 0, 0.5, 0], ["Pd", "4k", 0.2456, 0.2456, 0.5], ["Sb", "1c", 0.5, 0.5, 0]], "relaxed_in": "r²SCAN", "before_relaxation": {"source": "a calculated one from the Alexandria database", "space_group": "P4/mmm", "cell": {"a": 5.745, "c": 4.017}, "sites": [["Zr", "1a", 0, 0, 0], ["Pd", "2f", 0, 0.5, 0], ["Pd", "4k", 0.2456, 0.2456, 0.5], ["Sb", "1c", 0.5, 0.5, 0]]}}, "values": {"formation_energy_eV_per_atom": -0.587, "energy_above_hull_meV_per_atom": 50, "cohesive_energy_eV_per_atom": 4.69, "band_gap_eV": 0.0, "states_at_fermi_level_per_eV_per_atom": 0.49, "unenhanced_sommerfeld_coefficient_mJ_per_K2_per_mol_of_atoms": 1.16, "density_g_per_cm3": 10.96, "volume_Å3_per_atom": 16.13, "magnetic_order": "none", "formation_energy_with_spin_orbit_eV_per_atom": -0.583, "band_gap_with_spin_orbit_eV": 0.0, "states_at_fermi_level_with_spin_orbit_per_eV_per_atom": 0.49, "dimensions_of_bonding": 3, "is_polar": false, "nearest_neighbours_Å": {"Pd–Pd": 2.79, "Zr–Pd": 2.81, "Pd–Sb": 2.84}, "neighbours": {"Zr": "12 Pd (8 at 2.81 and 4 at 2.84 Å) [cuboctahedron]", "Pd1": "8 Pd at 2.83 Å, 2 Zr at 2.84 Å and 2 Sb at 2.84 Å [cuboctahedron]", "Pd2": "8 Pd (2 at 2.79, 4 at 2.83 and 2 at 2.89 Å), 2 Zr at 2.81 Å and 2 Sb at 2.86 Å [cuboctahedron]", "Sb": "12 Pd (4 at 2.84 and 8 at 2.86 Å) [cuboctahedron]"}, "shortest_distances_of_other_pairs_Å": {"Zr–Zr": 4.0, "Sb–Sb": 4.0}, "lowest_mixture_of_other_formulas": [{"formula": "Pd20Sb7", "space_group": "R-3", "share_of_atoms": 0.482, "formation_energy_eV_per_atom": -0.439, "structure_is_from": "the Materials Project"}, {"formula": "ZrPd3", "space_group": "P6_3/mmc", "share_of_atoms": 0.464, "formation_energy_eV_per_atom": -0.847, "structure_is_from": "the Materials Project"}, {"formula": "ZrPd5", "space_group": "Cmmm", "share_of_atoms": 0.054, "formation_energy_eV_per_atom": -0.617, "structure_is_by_analogy": true}], "energy_above_that_mixture_meV_per_atom": 50}, "notes_on_the_results": {"notes": ["No lower state came from starting with parallel spins."]}, "run_times": {"relaxation_and_ground_state": ["The learned potential PET-MAD, first guess at the structure, which DFT may not use (8 atoms): 12 s on 4 vCPUs (AMD EPYC).", "r²SCAN single point, 5 runs (8 atoms): from 10 s (72 k-points, spin-polarised) to 19 s (648 k-points) on 4 vCPUs (AMD EPYC), summing to 68 s.", "r²SCAN relaxation (8 atoms, 300 k-points, 7 steps): 16 s on 4 vCPUs (AMD EPYC).", "r²SCAN single point with band energies (8 atoms, 350 k-points, bands at 165 k-points): 18 s on 4 vCPUs (AMD EPYC).", "r²SCAN single point with density of states (8 atoms, 200 k-points, 1,600-point k-mesh for the density of states): 13 s on 4 vCPUs (AMD EPYC).", "r²SCAN+SOC single point with density of states (8 atoms, 200 k-points, 1,600-point k-mesh for the density of states): 26 s on 16 vCPUs (AMD EPYC).", "Together these used 15 vCPU-minutes."]}}